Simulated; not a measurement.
{"formula": "Cs2Pu3RuO12", "space_group": "P-1", "property": "magnetic ordering temperature, exchange couplings and magnons", "method": {"name": "r²SCAN+U (U = 1 eV on Pu) fit to collinear orders' energies, with a classical Monte Carlo", "program": "The DFT code and UppASD 6.0.2", "known_error": "On oxides and fluorides with a U it was mostly too low, and came within a quarter of the measured ordering temperature for 7 of 9 in our first test but only 1 of 11 in a second, where it gave 0.1 to 2 times the measured one, and it was far too high for a ferromagnetic iodide."}, "notes": ["The couplings are from the energies of collinear orders, with the relaxed crystal held. 25 runs were made, in cells of up to 36 atoms. The k-meshes have 32 to 64 points.", "The Curie–Weiss temperature is much rougher than an ordering temperature, and can have the wrong sign where couplings compete.", "With a U the couplings and magnons may still be too strong. Classical spins order too low, which can hide that in the temperature.", "An element's sites are numbered as they come in the structure.", "The remaining notes are on the crystal's structure and ground state.", "The magnetic orders were compared without spin–orbit coupling, which is strong on Ru, and can change which is lowest.", "r²SCAN+U can choose the wrong magnetic order, or give one to a crystal that really has none.", "With a U, an order of the f orbitals can distort a crystal far more than it really does."], "caution": "The crystal's structure or ground state is in some doubt; see the notes after the results.", "values": {"curie_temperature_K": null}, "structure": {"cell": {"a": 7.563, "b": 7.582, "c": 7.594, "alpha": 62.07, "beta": 62.43, "gamma": 62.6}, "sites": [["Cs", "2i", 0.1485, 0.6204, 0.6238], ["Pu", "1a", 0, 0, 0], ["Pu", "1e", 0.5, 0.5, 0], ["Pu", "1f", 0.5, 0, 0.5], ["Ru", "1d", 0.5, 0, 0], ["O", "2i", 0.1484, 0.068, 0.7089], ["O", "2i", 0.2037, 0.0622, 0.0529], ["O", "2i", 0.2076, 0.653, 0.0609], ["O", "2i", 0.4359, 0.9393, 0.2928], ["O", "2i", 0.4425, 0.2944, 0.9429], ["O", "2i", 0.4423, 0.3027, 0.3414]], "relaxed_in": "r²SCAN+U (U = 1 eV on Pu)", "starting_structure": "a calculated one from the Alexandria database"}, "ground_state": {"method": "r²SCAN+U", "program": "dft", "energy_above_hull_meV_per_atom": 100, "magnetic_order": "ferromagnetic"}, "notes_on_the_results": {"notes": ["Because of the f moments of Pu, none of the figures below is given as a value.", "They are fitted to E = −Σ J e·e over pairs of unit vectors, so a positive J favours parallel spins. There are 7 couplings, out to 6.5 Å, which take in those of longer bonds. Of the couplings, 1 is too small to tell from none, and taken as none. The fit has no separate term for one bond within that reach, at 6.48 Å, so its coupling is either missing or taken in by others. The fit misses the energies by 0.79 meV per spin, where those energies span 45 meV per spin. So large a misfit could hide weak couplings that matter, so the results are rough. The spins are Pu3 3.0, Pu1 2.0, Pu2 2.0 and Ru 3.0 μB, by the orders' net moments. Spin–orbit coupling is left out, and the functional describes the f moments of Pu badly, so what follows may be far from the truth. One of the orders lies 2.7 meV per spin below the calculated order.", "The chief couplings in meV, each with the first atom's number of such neighbours: Pu1–Ru +16.7 (2 at 3.78 Å); Pu2–Ru +17.6 (2 at 3.79 Å); Pu3–Ru +8.2 (2 at 3.80 Å); Pu3–Pu2 +2.2 (2 at 3.91 Å); Pu3–Pu1 +6.7 (2 at 3.93 Å); Pu1–Pu2 +2.6 (2 at 3.93 Å).", "All of one atom's couplings add up to: Pu3 +34.2, Pu1 +52.0, Pu2 +44.9, Ru +85.1 meV.", "In the model this order is stable against every small turn, so no spiral, canting or other order lies lower.", "In a classical Monte Carlo (UppASD) it orders at 130 K, against 226 K in mean field. The Curie–Weiss temperature is +205 K for these classical spins.", "Magnons, by UppASD's linear spin-wave theory without anisotropy: their band is 90 meV wide, and the stiffness D of ħω = Dq² is 97 meV Å², the geometric mean of three principal values that run from 62 to 160. That is an exchange stiffness A of 1.2 pJ/m.", "With the same couplings, quantum spins that all had one S would have mean-field and Curie–Weiss temperatures (S + 1)/S times as large as these classical ones. But the model's moments differ in size, and if the real spins do too, no such factor holds.", "The remaining notes are on the crystal's structure and ground state.", "The crystal's relaxation began in space group R-3m with 18 atoms in the primitive cell, and didn't keep that symmetry.", "The ground state's moments on plutonium are the spins alone, without the orbital moments that spin–orbit coupling brings. The real moments on plutonium, and their order, may be quite different, or they may vanish.", "The crystal has moments on Ru, which has no U, and in our tests on such compounds the gap in r²SCAN+U was typically a third of HSE06's."]}, "run_times": {"this_property": ["r²SCAN+U single point, 25 runs (spin-polarised): from 78 s (18 atoms, 4×4×4 k-mesh) to 17 min (36 atoms, 32 k-points) on 16 vCPUs (Intel Xeon), summing to 2.1 h.", "UppASD, classical Heisenberg Monte Carlo temperature scan with the model's ground state and spin waves (4 spins and 12 couplings per cell, supercells of some thousands of spins): 17 s on 16 vCPUs (AMD EPYC).", "Together these used 33 vCPU-hours."]}}